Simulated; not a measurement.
{"formula": "ScTiAu4", "space_group": "P4/mmm", "property": "magnetic ordering temperature, exchange couplings and magnons", "method": {"name": "r²SCAN linear response, with a classical Monte Carlo", "program": "The DFT code and UppASD 6.0.2"}, "notes": ["The spins are turned slightly, with all the electrons free to relax, and the energy is mapped on E = −Σ J e·e over pairs of unit vectors, so a positive J favours parallel spins.", "The Curie–Weiss temperature is much rougher than an ordering temperature, and can have the wrong sign where couplings compete.", "A coupling's neighbours are the number of such pairs that an atom of its first site has, on average.", "The values leave out spin–orbit coupling.", "The remaining notes are on the crystal's structure and ground state.", "r²SCAN can give a metal moments that are too large, or that the real one lacks, and can choose the wrong order."], "caution": "Some of these results are doubtful; see the notes after them.", "values": {"neel_temperature_K": 75, "mean_field_temperature_K": 115, "curie_weiss_temperature_K": 108, "model_keeps_the_order": true, "magnon_bandwidth_meV": 149, "fastest_magnon_speed_km_per_s": null, "mean_spins_with_what_they_induce_μB": {"Ti": 0.62}, "chief_couplings": [{"pair": "Ti–Ti", "distance_Å": 3.48, "neighbours": 4, "spins": "parallel", "J_meV": 4.48}, {"pair": "Ti–Ti", "distance_Å": 4.93, "neighbours": 4, "spins": "parallel", "J_meV": 1.41}, {"pair": "Ti–Ti", "distance_Å": 6.97, "neighbours": 4, "spins": "parallel", "J_meV": 2.24}, {"pair": "Ti–Ti", "distance_Å": 9.35, "neighbours": 8, "spins": "opposed", "J_meV": -0.31}, {"pair": "Ti–Ti", "distance_Å": 9.98, "neighbours": 8, "spins": "opposed", "J_meV": 0.32}, {"pair": "Ti–Ti", "distance_Å": 10.45, "neighbours": 4, "spins": "parallel", "J_meV": -1.09}, {"pair": "Ti–Ti", "distance_Å": 13.94, "neighbours": 4, "spins": "parallel", "J_meV": 0.49}]}, "structure": {"cell": {"a": 3.484, "c": 8.674}, "sites": [["Sc", "1a", 0, 0, 0], ["Ti", "1d", 0.5, 0.5, 0.5], ["Au", "2g", 0, 0, 0.3393], ["Au", "2h", 0.5, 0.5, 0.1678]], "relaxed_in": "r²SCAN", "starting_structure": "a calculated one from the Alexandria database"}, "ground_state": {"method": "r²SCAN", "program": "dft", "energy_above_hull_meV_per_atom": 6, "magnetic_order": "antiferromagnetic", "kind_of_order_is_decided_in_this_method": false}, "notes_on_the_results": {"notes": ["In this calculation it is a metal.", "All of one atom's couplings add up to: Ti +29.7 meV. In such a sum each counts as positive where it favours this order. The model fades them out between 12 and 24 Å, and each sum is of the faded ones, though the chief couplings are given whole. In the model, parallel spins lie 0.90 meV per spin above this order, with the structure held.", "In the model this order is stable against every small turn, so no spiral, canting or other order lies lower. But the DFT code, with all the couplings that its k-mesh gives and none faded out, warned that the order is unstable. So it is doubtful that the order holds, though the model keeps it.", "Moments this small change their size as they turn, which the model leaves out, so the temperatures may be wrong by a factor of two or more.", "The magnons are from linear spin-wave theory without anisotropy. The long waves' speed in the slowest direction couldn't be settled. The higher magnons would be broadened by the electrons' spin flips. The model holds these small moments at a fixed size, so its magnons may be far off.", "The response is on a k-mesh of 400 points, with a smearing of 0.1 eV.", "A metal's distant couplings converge slowly. In our test on 142 metals of up to 16 atoms, by the force theorem, a k-mesh 1.5 times as fine, with the couplings faded out by 36 Å, changed the mean-field temperature by a median 1%. It changed those stiffnesses and magnon speeds that we would give as values by a median 3%, and one in ten by over 14%, and it reversed the order's stability against small turns in 9 of the metals.", "With all its spins parallel, the crystal lies 3.2 meV per spin above this order in r²SCAN, which is far more than in the model. The long magnons' speed rests on that energy, so the model's, 7.3 km/s, isn't given as a value.", "The remaining notes are on the crystal's structure and ground state.", "The magnetic order is undecided, since the lowest states are too close to rank with confidence."]}, "run_times": {"this_property": ["r²SCAN single point (12 atoms, 64 k-points, spin-polarised, light settings): 18 s on 4 vCPUs (Intel Xeon).", "r²SCAN single point with exchange couplings (12 atoms, 400 k-points, spin-polarised): 5.0 min on 16 vCPUs (Intel Xeon).", "UppASD, classical Heisenberg Monte Carlo temperature scan with the model's ground state and spin waves (2 spins and 556 couplings per cell, supercells of some thousands of spins): 7.2 min on 2 vCPUs (AMD EPYC).", "Together these used 96 vCPU-minutes."]}}